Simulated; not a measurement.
{"formula": "Sr5InAl2", "space_group": "I4/mcm", "property": "magnetic ground state among collinear orders", "method": {"name": "r²SCAN", "program": "dft", "known_error": "On metals with no moment on V to Ni or in an f shell in our tests, it told rightly whether a magnet has a net moment or is an antiferromagnet in 4 of 7, gave moments to 7 of 18 that have no magnetic order, and made weak magnets' moments several times too large. Its competing phases and elements may have used any of our builds. Put on one zero, their energies agreed within 0.13 meV per atom in nine of ten, but about one magnetic run in fifty ended in another state."}, "notes": ["The moments are spins alone, and a site's is that within a sphere whose radius is about 0.4 of its atom's shortest bond.", "The polarisation is averaged over about 0.1 eV."], "caution": "Some of these results are doubtful; see the notes after them.", "values": {"magnetic_order": "ferromagnetic", "kind_of_order_is_decided_in_this_method": false, "net_moment_μB_per_formula_unit": 0.42, "magnetisation_T": 0.016, "site_moments_μB": {"In": -0.17}, "spin_polarisation_at_fermi_level_percent": 40, "list_of_orders": [{"order": "parallel spins", "energy_meV_per_magnetic_atom": 0}, {"order": "no moments", "energy_meV_per_magnetic_atom": 24}]}, "structure": {"cell": {"a": 8.619, "c": 16.52}, "sites": [["Sr", "4c", 0, 0, 0], ["Sr", "16l", 0.1781, 0.6781, 0.1433], ["In", "4a", 0, 0, 0.25], ["Al", "8h", 0.3957, 0.8957, 0]], "relaxed_in": "r²SCAN", "starting_structure": "a calculated one from the Alexandria database"}, "ground_state": {"method": "r²SCAN", "program": "dft", "energy_above_hull_meV_per_atom": 23}, "notes_on_the_results": {"notes": ["A rougher run with slight opposed spins ended close enough in energy to parallel spins that those may not be the lowest, so the kind of order isn't decided.", "By their coarse meshes of k-points, the list's energies can be several meV off.", "DFT often gives a metal weak moments that the real one lacks, so this one's may not be real.", "This is the lowest state found from eight collinear starts. The list's distances and energies, per In, are from rougher runs with fewer k-points, on the structure relaxed from parallel spins. With the two compared states relaxed and with the full k-points, the best other state lies 23 meV per In higher. One rougher run, whose opposed spins are slight within the atomic spheres, ended 10.8 meV per In above parallel spins, and isn't counted among the other states. So parallel spins may lead by less or not at all."]}}